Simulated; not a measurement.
{"formula": "Ag2CdO4", "space_group": "I4_1/amd", "property": "refractive index and optical absorption", "method": {"name": "r²SCAN by independent particles, moved to HSE06's gap, without excitons, local fields, phonons or spin–orbit coupling", "program": "dft", "known_error": "In our tests on 54 crystals with direct gaps over 1.2 eV, it missed the refractive index measured below the gap by 3% on average, while Abbe numbers were about a quarter too high, and absorption near the edge was often only half the measured."}, "notes": ["The onsets share the error of HSE06's gap. In our one test on a compound with trivalent Cu, Ag or Au, the mixed-valent AgO, HSE06's gap was a few tenths of an eV narrower than the measured one, though it often overstates other metals' gaps between d levels.", "Coordinates of k are in the reciprocal axes of the conventional cell.", "The remaining notes are on the crystal's structure and ground state.", "The gap of an oxide of Zn, Cd, In or tetravalent Sn in r²SCAN is often half the real one."], "caution": "Some of these results are doubtful; see the notes after them.", "structure": {"origin_choice": 2, "cell": {"a": 5.91, "c": 11.531}, "sites": [["Ag", "8c", 0, 0, 0], ["Cd", "4b", 0, 0.25, 0.375], ["O", "16h", 0, 0.02, 0.7554]], "relaxed_in": "r²SCAN", "starting_structure": "a calculated one from the Materials Project"}, "values": {"refractive_index_at_long_wavelengths": 2.49, "electronic_permittivity": 6.2, "refractive_index_at_589_nm": 2.82, "refractive_index_at_589_nm_by_polarisation": {"across c": 3.08, "along c": 2.19}, "birefringence_at_long_wavelengths": 0.754, "birefringence_at_589_nm": 0.892, "abbe_number": null, "onset_of_direct_absorption_at_1_per_μm_eV": 2.36, "onset_above_band_gap_eV": 0.38, "onset_of_direct_absorption_at_10_per_μm_eV": 2.7, "direct_absorption_at_589_nm_per_μm": 0, "efficiency_of_an_ideal_solar_cell_0.5_μm_thick_by_direct_absorption_percent": 12.9}, "ground_state": {"method": "r²SCAN", "program": "dft", "energy_above_hull_meV_per_atom": 117, "magnetic_order": "none"}, "notes_on_the_results": {"notes": ["Every transition is moved up by 1.17 eV, which makes the least direct gap 2.27 eV, as in HSE06. The band gap in HSE06 is 1.98 eV, and without phonons nothing is absorbed between the two.", "The transition across r²SCAN's least direct gap, at a point near k = (0.42, 0.41, 0.47), is weak: its Kane energy 2|p|²/m is 0.01 eV, as a mean over polarisations (0.02 across c and 0.00 along c). The first transition at that point whose mean Kane energy is 1 eV or more lies 2.03 eV higher.", "Some polarisation reaches 1 per μm at 2.35 eV, and at 2.43 eV all of them do, a spread of 0.08 eV. By axis, it is first reached at 2.43 eV across c and 2.35 eV along c.", "Up to 9 eV, the mean ε₂, smoothed, has a peak of 10 at 4.3 eV.", "The mean index rises by 0.4315 from 656 to 486 nm, for an Abbe number of 4.2, which doesn't count, since the crystal absorbs at or near those wavelengths.", "Sunlight (AM1.5G) offers 15.0 mA/cm² above the band gap of 1.98 eV, of which a film 500 nm thick on a mirror, with no reflection at its front, absorbs 8.4 by direct transitions. With only the radiative loss of a perfect absorber with that gap, a film's efficiency would be 12.9%. That is as uncertain as the absorption near the edge.", "The shift exceeds the gap that it corrects, so the strength of the absorption near the edge is uncertain.", "In hindsight, the test on AgO probably shows no error of HSE06's.", "The remaining notes are on the crystal's structure and ground state.", "The crystal lies 117 meV per atom above another structure of this formula, one built by analogy with a form of Cu₂CdO₄, in space group I4_1/a."]}, "run_times": {"this_property": ["HSE06 single point with band energies (14 atoms, 75 k-points, bands at 5 k-points): 86 s on 16 vCPUs (Intel Xeon).", "r²SCAN single point with independent-particle optics, 2 runs (14 atoms, 144 k-points): 16 s (1 k-point for the optics, 19 empty bands) and 5.3 min (44 empty bands) on 4 vCPUs (AMD EPYC).", "Together these used 45 vCPU-minutes."]}}